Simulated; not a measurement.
{"formula": "Al2Si2O7", "space_group": "C2/c", "property": "point defect", "of": {"defect": "F on O's site", "site": ["O", "8f", 0.2144, 0.4209, 0.106]}, "method": {"name": "HSE06 supercell at one k-point, with the atoms held where r²SCAN left them after a search in PBEsol, and corrected for its size", "program": "VASP 6.6.1, with our DFT code for the band gap and the permittivities, and pydefect 0.10.1 for the correction", "known_error": "Twenty donors' levels were 0.13 eV from measured ones on average, but the eight deeper than 0.1 eV were 0.3 off and the worst 1.2."}, "notes": ["Only the nearest neighbours are listed, so longer bonds may be left out.", "The remaining notes are on the crystal's structure and ground state.", "The gap in r²SCAN is typically 20 to 30% too narrow, by our tests."], "caution": "Some of these results are doubtful; see the notes after them.", "values": {"host_band_gap_eV": 7.19, "stable_charges": [1, -1], "transition_levels": [{"charges": "+1/-1", "above_valence_band_eV": 5.29, "below_conduction_band_eV": 1.9}]}, "structure": {"cell": {"a": 6.91, "b": 7.656, "c": 9.4, "beta": 111.5}, "sites": [["Al", "8f", 0.1753, 0.0743, 0.4782], ["Si", "8f", 0.2386, 0.2533, 0.7953], ["O", "4e", 0, 0.6817, 0.25], ["O", "8f", 0.1078, 0.0901, 0.1055], ["O", "8f", 0.2144, 0.4209, 0.106], ["O", "8f", 0.2192, 0.2685, 0.366]], "relaxed_in": "r²SCAN", "starting_structure": "a calculated one from the Materials Project"}, "ground_state": {"method": "r²SCAN", "program": "our DFT code", "energy_above_hull_meV_per_atom": 8, "magnetic_order": "none"}, "notes_on_the_results": {"notes": ["Charges from +1 to −1 were calculated, in a supercell of 88 atoms whose images lie 9.5 Å apart. There, at one mean-value k-point, away from Γ, VASP relaxed 14 defect structures with PBEsol, and then, with r²SCAN, the best at each charge that the defect held. A relaxation stops, often at its first step in the second functional, once it is predicted to gain under 4 meV more in the first or 8 meV in the second, and that gain is counted. One that runs out of steps may have up to 50 meV left. The size correction (after Kumagai and Oba) uses a static permittivity of 5.7 to 7.1 by axis. Of three sites it is on the one that is lowest at a charge of +1, by 0.61 and 0.72 eV in PBEsol. Its other charges were started only there, and on another site its levels may differ. Of the four sites that O has, only three were calculated.", "VASP then ran HSE06 on three of the defect's structures and on the perfect cell, with the atoms held. Those are the states that were stable in r²SCAN or might become so, and the hybrid hasn't tested any other charge. The valence-band top is the perfect cell's highest level, moved by r²SCAN's step from its k-point to the true top, and the gap of 7.2 eV is HSE06's by our DFT code.", "As the Fermi level rises through the gap, the defect's charge goes from +1 to −1. (+1/−1) lies 5.29 eV above the valence-band top and 1.90 eV below the conduction-band bottom. It takes more than one electron at once (negative U), and there the charge 0 lies 0.68 eV higher.", "Counting from the valence-band top, the study from r²SCAN's energies, in the same gap, has (+1/−1) at 5.28 eV.", "At a charge of +1, it has 1 Si at 1.71 Å and 1 Al at 1.90 Å, where O had 1 Si at 1.59 Å and 1 Al at 1.74 Å. At a charge of −1, it has 2 Al at 1.88 to 2.15 Å, where O had 1 Si at 1.59 Å and 1 Al at 1.74 Å (of which 1 Si is now 2.77 Å away), and lies 1.5 Å off the site, and one O atom has moved 0.8 Å away from the defect's site.", "HSE06 often makes so wide a gap too narrow, by a few tenths of an eV or, in the widest, by over 2 eV, so levels may lie further from one edge or both than is given, and one just inside the true gap may be missed."]}, "run_times": {"this_property": ["Our DFT code, r²SCAN single point (22 atoms, 45 k-points): 8 s on 4 vCPUs (AMD EPYC).", "Our DFT code, HSE06 single point (22 atoms, 30 k-points): 32 s on 16 vCPUs (AMD EPYC).", "Our DFT code, r²SCAN single point with band energies (22 atoms, 108 k-points, bands at 4 k-points): 6 s on 16 vCPUs (AMD EPYC).", "Our DFT code, r²SCAN DFPT Γ-point phonons, permittivity and Born charges with their ground state (22 atoms, 45 k-points, further k-points of its own for the field's response): 4 s on one H100 GPU.", "pydefect, finite-size charge corrections, 15 runs: 2 to 3 s each on 4 vCPUs, summing to 34 s.", "Its runs, timed or not, include those on the perfect crystal, and the semilocal search for the defect's structures."]}}